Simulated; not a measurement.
{"formula": "LaAcSn6", "space_group": "P4/mmm", "property": "Bader charges", "method": {"name": "r²SCAN, with Bader's analysis of the density", "program": "our DFT code", "known_error": "In our tests on over 100 crystals, our DFT code's and VASP's mean charges of an element differed by 0.01 e in the median, and by about 0.3 e at most, in perchlorates, where our DFT code's match a calculation with all the electrons."}, "notes": ["Sites are numbered by element in the order of the structure's list, and are given only where an element's atoms differ by 0.05 e or more.", "A Bader charge is not an oxidation state: in a salt it's usually smaller, and in an alloy it also counts how the atoms share the space.", "Our own script averages the atoms' charges, and gives any maximum of the density on a bond between two like atoms of a non-metal or metalloid to those atoms.", "Electrons between the atoms, as in an electride, count as an atom's unless the density has a maximum there.", "The values leave out spin–orbit coupling.", "The remaining notes are on the crystal's structure and ground state.", "r²SCAN puts grey tin, the reference for Sn, about 0.1 eV per atom too far below white tin, the metal (against the real difference in Mehl et al., arXiv:2010.07168). So a metal's formation energy can be about 0.1 eV too high for each Sn atom, as our fit to measured intermetallics also finds, with a wide scatter. That changes its energy above the hull only where elemental Sn is a competing phase."], "structure": {"cell": {"a": 4.864, "c": 9.687}, "sites": [["La", "1a", 0, 0, 0], ["Ac", "1b", 0, 0, 0.5], ["Sn", "1c", 0.5, 0.5, 0], ["Sn", "1d", 0.5, 0.5, 0.5], ["Sn", "4i", 0, 0.5, 0.2443]], "relaxed_in": "r²SCAN", "starting_structure": "a calculated one from the Alexandria database"}, "values": {"mean_charges_e": {"La": 1.35, "Ac": 1.51, "Sn": -0.48}, "charges_of_unlike_sites_e": {"Sn1": -0.43, "Sn2": -0.53, "Sn3": -0.47}, "mean_basin_volumes_Å3": {"La": 23.2, "Ac": 25.8, "Sn": 30.0}}, "ground_state": {"method": "r²SCAN", "program": "our DFT code", "energy_above_hull_meV_per_atom": 8, "magnetic_order": "none"}, "run_times": {"this_property": ["Our DFT code, r²SCAN single point with Bader charges (8 atoms, 384 k-points): 13 s on 4 vCPUs (AMD EPYC)."]}}